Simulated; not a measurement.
{"film": "amorphous In₂O₃ (in cells of 150 atoms)", "defect": "an oxygen vacancy", "series": "Oxygen vacancies in amorphous In₂O₃ (in cells of 150 atoms), from site to site", "method": "Plane-wave PAW DFT in our DFT code, at the one k-point (¼, ¼, ¼) and at the film's own fixed lattice. r²SCAN found the structures, with the middle of a smooth cutoff at 330 eV in the searches and then at 540 eV. HSE06, DD-PBE0 and HISS are single points at those structures, at 510 eV. DD-PBE0 has 1/ε∞ = 0.238 of exact exchange, by the film's calculated ε∞, and HISS is a double range-separated hybrid. An even number of electrons was relaxed without spin, and then tested for a lower magnetic state in r²SCAN, but in the hybrids only at saddles with a narrow gap. \"HSE06, relaxed\" is no single point, but has each structure converged again in HSE06. At each charge DFT relaxed starting structures about the site, and for a full shell that stayed there a learned potential proposed more. The lowest form at the site was taken, which needn't be the lowest in the cell. Where hops were searched, it then settled, step by step, into any lower minimum that it reaches with its electrons kept, either over less than 0.2 eV or, if that minimum is no hop away, by a way no higher than its lowest hop. Values are for the settled form unless they say otherwise. A vacancy lies at that O site of the perfect film which is left over when all O are matched to those by the least movement, so it can move while trapped electrons stay on some of the same metals. An ionised one often settles at another site, and its main level then includes that move. Annealing, which wasn't done, would let an ionised one find lower sites and the glass close up further about it, and so raise its levels. Where no other start held two electrons, some moved metals or an O by 1 to 3 Å to make room for them, and how fast such a form arises is unknown. A formation energy has the Fermi level at the conduction edge, counts O from ½O₂ and H from ½H₂ at rest, and has Kumagai and Oba's correction for a charge's images. A level (q/q′) is the Fermi level at which those charges tie. Levels are counted from the same method's conduction edge in the perfect cell, with its atoms at rest, so a negative one is in the gap and a positive one in the band. That edge is at Γ, from a 2×2×2 mesh. Electrons that spread over more than a quarter of the atoms are the band's, and give no value. Atoms' shares and charges, lengths and harmonic wavenumbers are r²SCAN's. A free energy adds the ideal gas and three modes for each atom that comes or goes, and no other change in the film's vibrations or edges. To see whether the glass itself had relaxed, each full shell's form was undone, with any missing O put back in the best of up to 25 holes. A form one hop away wasn't, and may include such a gain. It's the end of one of the lowest few hops, and others may end lower. A metal counts as bonded to O and to H within 2.65 and 2.45 Å for In. A bond to O is broken or made if it passes that by 0.15 Å on both sides. Coordinates are in Å from the O, the vacant site, the H or the middle of two H.", "film's_making": "The film is modelled by 6 cubic and periodic cells of 150 atoms, with no surface and no hydrogen of their own. They're fully oxidised (In at +3), so no cation dopes them, and they have no carriers. A learned potential cooled each from a melt, at 30 K/ps from 1,900 to 700 K, at no pressure. 6 more of this film's cells were dropped for beginning to crystallise. r²SCAN relaxed the cells to zero pressure, though a cube keeps a shear stress, mostly of 1 to 2 GPa, and aged them: it put a vacancy (neutral, and +2) or a proton at each O, or a hydride beside each metal atom, relaxed, undid that and relaxed again, and kept forms that were over 0.04 eV lower with no O–O or metal–metal bond. A wider search can still find lower ones. A sputtered or ALD film isn't made so, and its structure may differ.", "known_errors": "A random sample of defects was repeated, across some tens of amorphous oxides of In or Sn with various other cations. At the same structures, 34 r²SCAN levels differed in VASP by 0.03 eV, and 70 formation energies by 0.05 (root mean squares; 2 and 4% of the gap). From each method's conduction edge, 136 levels lay on average 0.53 eV higher in r²SCAN than in the RPA with G₀W₀'s edge, and 0.38 higher in HSE06 (20 and 14% of G₀W₀'s gap). DD-PBE0's and HISS's differed from the RPA's by 2 and 4% of it (root mean squares), though their gaps are 19 and 23% wider. None of those was a one-electron level, or that of a hydroxyl's own search. The following tests are of the same methods in amorphous In–Ga–Zn oxides, and not in this film. At 34 sites r²SCAN's search was repeated with twice the effort and another seed. Of their 60 forms, 49 kept their energy within 0.05 eV. Seven came out lower, by up to 0.4 eV (about 30% of r²SCAN's gap), and four higher, by up to 0.75. Forms in five compositions were relaxed again in cells eight times as large, in r²SCAN at the lower cutoff and with no new search. Some bare vacancies then gave their electrons to the band, and fell by 0.4 to 1.5 eV (30% of r²SCAN's gap or more), so the small cell can hold forms that a film wouldn't. They were all three neutral ones whose filled level lay within 0.3 eV of the conduction edge, three of 13 from there to 0.7, and seven of nine at +1 within 0.6, but none of 13 deeper forms. With electrons kept at the defect, 39 levels moved by 0.05 eV (root mean square; 4% of that gap), and 81 formation energies by 0.06, but 20 others, in which more than five atoms move over 0.5 Å, by 0.18 (15%). Where the ionised vacancy barely stays at its site, how far it settles depends on the search. ", "lab_check": "Nothing that this method gives for defects in this film has been checked against measurements. Against six measured amorphous oxides with Sn or Mg, HSE06's gaps were on average 31% too narrow, and HISS's and DD-PBE0's 12 and 15% off (root mean squares). What follows is of the same method in oxides of In, Ga and Zn alone. We found no measured thermodynamic level or formation energy of this defect in an amorphous film, so those and their trends with composition are unchecked. In crystalline ZnO, each method makes the vacancy deep, with no stable +1 charge, as is observed. Its filled level's depth there was 32% (1.0 eV) less than its absorption peak's energy in HSE06, which misses our bar of 0.8 eV, and 9 to 11% less in DD-PBE0 and HISS. With no bar set, 53 neutral vacancies' filled levels in amorphous InGaZnO₄ were compared with the mean optical depths of states in two sorts of transistor, which were put down to vacancies only by comparison with DFT. On average HSE06's were 17 and 31% too shallow, DD-PBE0's 36 and 13% too deep, and HISS's within 15%. HSE06's gap of amorphous InGaZnO₄ is 21% under measured ones, and DD-PBE0's and HISS's are 8 to 9% over.", "cell": {"atoms": "In60 O90", "side_Å": 12.58, "film's_density_g/cm³": 7.01}, "site": "cell 4, site 82 (In4), an O that was chosen at random, apart from its cell's others, but its defect then led to a lower form of the cell, in which it needn't be a typical one", "that_O_in_the_perfect_film": {"its_metals_(and_how_many_O_each_has)": "In at 2.14 Å (6 O), In at 2.18 Å (6 O), In at 2.20 Å (6 O), In at 2.23 Å (6 O)", "Bader_charge_e": -1.28, "electron's_potential_energy_over_the_mean_at_O_eV": -0.02, "atoms_within_3.5_Å_xyz": "O 0.00 0.00 0.00; In -0.64 1.98 -0.52; In -0.30 0.27 2.15; In 1.89 -1.12 -0.23; In -1.25 -1.25 -1.36; O 0.16 -2.58 -0.37; O 0.95 -1.39 2.01; O -1.10 0.90 -2.21; O 1.42 2.51 -0.38; O -0.49 2.33 1.71; O -2.56 -0.19 1.93; O 3.23 0.39 -1.18; O -2.77 2.10 -0.40"}, "cell's_gap_eV": {"r²SCAN": 1.01, "HSE06": 1.96, "DD-PBE0": 2.53, "HISS": 2.89, "HSE06, relaxed": 2.01}, "calculated_static_permittivity_in_the_correction": 16.6, "charges": [{"charge": "+2", "starting_structures": "28, of which 3 went to another place or bonding", "has_settled_at_another_O_site": {"its_metals_(and_how_many_O_each_has)": "In at 2.04 Å (6 O), In at 2.07 Å (6 O), In at 2.17 Å (6 O), In at 2.32 Å (6 O)", "Bader_charge_e": -1.31, "electron's_potential_energy_over_the_mean_at_O_eV": 0.25}, "from_the_chosen_site_Å": 2.63, "film's_change": {"furthest_move": "O by 2.30 Å", "move_over_0.5_Å": "1 O", "bonds_broken": "2 In–O", "bonds_made": "2 In–O"}, "atoms_within_3.5_Å_xyz": "In 0.70 -0.28 -1.97; In 0.50 1.13 1.74; O 0.99 -0.89 1.88; In -2.31 0.32 -0.25; O 0.57 -2.13 -0.99; O -1.43 -0.31 -1.97; O -1.56 1.10 1.60; In -0.26 -2.39 0.97; O -2.19 -1.53 0.97; O 0.34 2.88 0.42; O -2.00 2.39 -0.87; O 0.80 1.68 -2.71; O 2.84 0.11 -1.93", "formation_energy_eV": {"r²SCAN": 1.79, "HSE06": 1.84, "DD-PBE0": 2.35, "HISS": 2.94, "HSE06, relaxed": 1.89}, "of_which_the_images'_correction_in_r²SCAN_eV": 0.37, "formation_energy_at_the_chosen_site,_before_it_settles_eV": {"r²SCAN": 1.82, "HSE06": 1.8, "DD-PBE0": 2.32, "HISS": 2.87, "HSE06, relaxed": 1.84}}, {"charge": "+1", "starting_structures": "5, of which 5 gave electrons to the conduction band", "no_form": "r²SCAN found none here, and the hybrids weren't tried."}, {"charge": "0", "starting_structures": "32, of which 20 gave electrons to the conduction band", "trapped_electrons": {"of_the_highest_filled_level": "In with 4 O has 19% (and gains 0.65 e), In with 4 O has 12% (and gains 0.38 e)", "closest_of_those_metals": "In–In at 2.71 Å, against 3.16 in the perfect film"}, "film's_change": {"furthest_move": "O by 2.62 Å", "move_over_0.5_Å": "8 O and 2 In", "bonds_broken": "7 In–O", "bonds_made": "7 In–O"}, "atoms_within_3.5_Å_xyz": "In 1.84 -1.13 -0.32; O 0.81 -1.11 1.71; O -0.91 0.60 -1.93; In -0.55 2.07 -0.57; O 0.02 -2.44 -0.35; In -0.31 0.43 2.45; In -1.41 -1.48 -1.49; O 1.58 2.06 -0.37; O -0.50 2.30 1.58; O -2.49 -0.16 2.02; O -2.69 2.05 -0.40", "trapped_electrons'_Kohn–Sham_level_eV": {"r²SCAN": -0.32, "HSE06": -0.81, "DD-PBE0": -1.37, "HISS": -1.33, "HSE06, relaxed": -0.95}, "formation_energy_eV": {"r²SCAN": 3.41, "HSE06": 3.18, "DD-PBE0": 3.17, "HISS": 3.69, "HSE06, relaxed": 3.18}}], "level_(+2/0)_from_the_conduction_edge_eV": {"r²SCAN": 0.81, "HSE06": 0.67, "DD-PBE0": 0.41, "HISS": 0.38, "HSE06, relaxed": 0.64}, "stable_charge_at_the_conduction_edge,_before_any_hop": {"r²SCAN": "+2", "HSE06": "+2", "DD-PBE0": "+2", "HISS": "+2", "HSE06, relaxed": "+2"}, "those_methods_agree_on_it": true, "levels_with_every_charge_at_the_chosen_site_eV": {"(+2/0)": {"r²SCAN": 0.8, "HSE06": 0.69, "DD-PBE0": 0.43, "HISS": 0.41, "HSE06, relaxed": 0.67}}, "notes": ["Adding this defect and undoing it lowered the cell by 1.82 eV in r²SCAN, so the search began again from the lower cell, in which the chosen O may have moved, and all values are counted from that.", "At charge 0, the film doesn't go back once the defect is undone, but in r²SCAN stays 0.54 eV over where it began."], "note_on_the_runs": "A run of rough relaxations has up to four, with the time of all and the steps of the longest.", "run_times": ["rough r²SCAN relaxations of a search, in our DFT code, 132 runs (149 to 150 atoms): 40 to 2,527 s each on 4 vCPUs (AMD EPYC, Intel Xeon).", "relaxations with a learned potential, and not DFT, 6 runs (149 atoms): 3 to 9 s each on one shared H100.", "r²SCAN relaxation and single point, in our DFT code, 7 runs (149 to 150 atoms): 145 to 445 s each on 8 vCPUs (AMD EPYC, Intel Xeon).", "single points in HSE06, DD-PBE0, HISS, with the search for lower states, in our DFT code, 3 runs (149 to 150 atoms): 595 to 1,019 s each on 16 vCPUs (AMD EPYC, Intel Xeon).", "HSE06 relaxation and single point, in our DFT code, 3 runs (149 to 150 atoms): 353 to 467 s each on 16 vCPUs (AMD EPYC, Intel Xeon).", "single points in HSE06, DD-PBE0, HISS, with the search for lower states, in our DFT code (149 atoms): 55 s on one H100.", "HSE06 relaxation and single point, in our DFT code (149 atoms): 27 s on one H100.", "the molecule O₂ in each method, in our DFT code (2 atoms): 202 s on 8 vCPUs (AMD EPYC).", "r²SCAN force constants by finite differences, in our DFT code (150 atoms): 160 s on 8 vCPUs (AMD EPYC).", "single points in r²SCAN, HSE06, DD-PBE0, HISS, with the search for lower states, in our DFT code (150 atoms): 1,942 s on 32 vCPUs (AMD EPYC).", "single points in HSE06, with the search for lower states, in our DFT code (150 atoms): 36 s on one H100."]}